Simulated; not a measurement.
{"formula": "MoO(PO4)", "space_group": "P-1", "property": "refractive index and optical absorption", "method": {"name": "r²SCAN+U by independent particles, moved to HSE06's gap, without excitons, local fields, phonons or spin–orbit coupling", "program": "dft", "known_error": "We have no test on magnets, and in our tests on 54 other crystals with direct gaps over 1.2 eV, it missed the refractive index measured below the gap by 3% on average."}, "notes": ["In a magnet one shift for all transitions is crude, and those within an ion's own shell, which colour many such crystals, are missing.", "The onsets share the error of HSE06's gap. In our one test on a magnet of a 4d or 5d metal HSE06's gap was about 2 eV wider than the measured one, and in 44 magnetic insulators of 3d metals it missed by 0.7 eV on average.", "Coordinates of k are in the reciprocal axes of the conventional cell.", "The remaining notes are on the crystal's structure and ground state.", "The gap in r²SCAN+U may be too narrow, but a U on Mo or W can also open a gap in a crystal that is really a metal.", "r²SCAN+U can choose the wrong magnetic order, or give one to a crystal that really has none.", "A U can give moments to a compound with one d electron that really has none, as it does the metal SrVO₃, and VO₂, whose ions really pair."], "caution": "Some of these results are doubtful; see the notes after them.", "structure": {"cell": {"a": 7.179, "b": 7.441, "c": 7.561, "alpha": 88.85, "beta": 90.47, "gamma": 62.53}, "sites": [["Mo", "2i", 0.2013, 0.0388, 0.2692], ["Mo", "2i", 0.2963, 0.4541, 0.7717], ["P", "2i", 0.0291, 0.7379, 0.1051], ["P", "2i", 0.4768, 0.2578, 0.3945], ["O", "2i", 0.0206, 0.7573, 0.6706], ["O", "2i", 0.0536, 0.3987, 0.8104], ["O", "2i", 0.1008, 0.8293, 0.2552], ["O", "2i", 0.1443, 0.094, 0.009], ["O", "2i", 0.2204, 0.6138, 0.9911], ["O", "2i", 0.2968, 0.3787, 0.5201], ["O", "2i", 0.3379, 0.9088, 0.5007], ["O", "2i", 0.394, 0.1641, 0.2546], ["O", "2i", 0.4532, 0.6039, 0.7036], ["O", "2i", 0.4992, 0.2291, 0.8351]], "relaxed_in": "r²SCAN+U (U = 2.7 eV on Mo)", "starting_structure": "a calculated one from the Materials Project"}, "values": {"refractive_index_at_long_wavelengths": 1.97, "electronic_permittivity": 3.87, "refractive_index_at_589_nm": 2.04, "refractive_index_at_589_nm_by_polarisation": {"at 6° from c": 1.97, "at 25° from a": 2.01, "at 52° from b": 2.15}, "birefringence_at_long_wavelengths": 0.173, "birefringence_at_589_nm": 0.185, "abbe_number": null, "onset_of_direct_absorption_at_1_per_μm_eV": 2.71, "onset_above_band_gap_eV": 0.41, "onset_of_direct_absorption_at_10_per_μm_eV": 3.79, "direct_absorption_at_589_nm_per_μm": 0, "efficiency_of_an_ideal_solar_cell_0.5_μm_thick_by_direct_absorption_percent": 8.2}, "ground_state": {"method": "r²SCAN+U", "program": "dft", "energy_above_hull_meV_per_atom": 12, "magnetic_order": "antiferromagnetic"}, "notes_on_the_results": {"notes": ["Every transition is moved up by 0.47 eV, which makes the least direct gap 2.32 eV, as in HSE06. The band gap in HSE06 is 2.30 eV, and without phonons nothing is absorbed between the two.", "The transition across r²SCAN+U's least direct gap, at the zone-boundary point k = (0.5, 0.5, 0), is weak: its Kane energy 2|p|²/m is 0.02 eV, as a mean over polarisations. No transition at that point up to 3.0 eV higher has a mean Kane energy of 1 eV.", "Direct absorption that is under 1 per μm, but can still matter in a thick piece, begins at the least direct gap of 2.32 eV.", "Some polarisation reaches 1 per μm at 2.39 eV, and at 3.11 eV all of them do, a spread of 0.73 eV. The first polarisation lies at 17° from a and the last at 25° from c, 60° apart. In between, the strongest absorption falls back to 0.74 per μm, at 2.54 eV.", "Up to 9 eV, the mean ε₂, smoothed by 0.1 eV, has peaks of 0.99 at 3.8 eV, 4.0 at 5.4 eV and 3.3 at 6.7 eV.", "The mean index rises by 0.0720 from 656 to 486 nm, for an Abbe number of 14.5, which doesn't count, since the crystal absorbs at or near those wavelengths.", "Sunlight (AM1.5G) offers 9.0 mA/cm² above the band gap of 2.30 eV, of which a film 500 nm thick on a mirror, with no reflection at its front, absorbs 4.5. With only the radiative loss of a perfect absorber with that gap, a film's efficiency would be 8.2%.", "HSE06 can hold up moments and open a false gap in a compound of a 4d or 5d metal that is really a metal, as many ruthenates and molybdates are.", "The remaining notes are on the crystal's structure and ground state.", "Started from a learned potential's guess instead, DFT relaxes the crystal into another form, with space group P2_1/c and 12.40 Å³ per atom, which is 7 meV per atom lower.", "The crystal lies 12 meV per atom above another structure of this formula, one from the Materials Project in space group P4/n."]}, "run_times": {"this_property": ["HSE06 single point with band energies, 2 runs (28 atoms, 3×3×3 k-mesh, bands at 7 k-points, spin-polarised): 70 s to 1.9 min each on 16 vCPUs.", "PBEsol+U single point, 2 runs (28 atoms, 8 k-points, spin-polarised): 21 to 26 s each on 4 vCPUs (Intel Xeon).", "PBEsol+U search for the lowest filling of the orbitals (28 atoms, 8 k-points, spin-polarised, light settings): 2.5 min on 4 vCPUs (Intel Xeon).", "r²SCAN+U single point with independent-particle optics (28 atoms, 120 k-points, 60-point k-mesh for the optics, 198 bands, k·p interpolation between the k-points, spin-polarised): 1.9 min on 16 vCPUs (AMD EPYC).", "r²SCAN+U single point with independent-particle optics (28 atoms, 120 k-points, 1 k-point for the optics, 59 empty bands, spin-polarised): 4.2 min on 16 vCPUs (Intel Xeon).", "Together these used 2.7 vCPU-hours."]}}